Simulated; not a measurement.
{"formula": "Zr6MnAl2", "space_group": "P-62m", "property": "magnetic ground state among collinear orders", "method": {"name": "r²SCAN", "program": "dft", "known_error": "On metals of V to Ni other than oxides and halides in our tests, it told rightly whether a magnet has a net moment or is an antiferromagnet in 82 of 96, made strong magnets' net moments 14% too large on average, and gave moments to 13 of 22 that have no magnetic order. Its competing phases and elements may have used any of our builds. Put on one zero, their energies agreed within 0.13 meV per atom in nine of ten, but about one magnetic run in fifty ended in another state."}, "notes": ["The moments are spins alone, and a site's is that within a sphere whose radius is about 0.4 of its atom's shortest bond.", "A label such as Zr1 counts that element's sites, in the structure's order.", "Plain r²SCAN's moments in the antiferromagnetic metals that we tested were about right where the measured ones are large, but 1 to 2 μB too high where those are about 2 μB or less. Plain r²SCAN also gives moments, small or large, to many metals that have no magnetic order."], "caution": "Some of these results are doubtful; see the notes after them.", "structure": {"cell": {"a": 7.978, "c": 3.378}, "sites": [["Zr", "3f", 0.3894, 0, 0], ["Zr", "3g", 0.7377, 0, 0.5], ["Mn", "1a", 0, 0, 0], ["Al", "2d", "1/3", "2/3", 0.5]], "relaxed_in": "r²SCAN", "starting_structure": "a calculated one from the Alexandria database"}, "values": {"magnetic_order": "antiferromagnetic", "kind_of_order_is_decided_in_this_method": true, "net_moment_μB_per_formula_unit": 0.0, "site_moments_μB": {"Zr1": [0.35, -0.35, 0.22, -0.22], "Mn": [2.85, -2.85]}, "list_of_orders": [{"order": "the ground state's order (spins opposed in all of the Mn–Mn pairs at 3.38 Å and 2/3 at 7.98 Å)", "energy_meV_per_magnetic_atom": -59}, {"order": "spins opposed in all of the Mn–Mn pairs at 3.38 Å and none at 7.98 Å", "energy_meV_per_magnetic_atom": -28}, {"order": "parallel spins on Mn", "energy_meV_per_magnetic_atom": 0}, {"order": "spins opposed in none of the Mn–Mn pairs at 3.38 Å and 2/3 at 7.98 Å", "energy_meV_per_magnetic_atom": 12.8}]}, "ground_state": {"method": "r²SCAN", "program": "dft", "energy_above_hull_meV_per_atom": 60}, "notes_on_the_results": {"notes": ["By their coarse meshes of k-points, the list's energies can be several meV off.", "Spins are opposed in all of the Mn–Mn pairs at 3.38 Å. The spins form alternating (101) layers, 3.0 Å apart.", "This is the lowest state found from 17 collinear starts. The list's distances and energies, per Mn, are from rougher runs with fewer k-points, on one structure close to the final one. With the two compared states relaxed and with the full k-points, this state lies 25 meV per Mn below the state whose large Mn spins are parallel."]}}